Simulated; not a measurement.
{"formula": "CuZn2AlSe4", "space_group": "I-42m", "property": "point defect", "of": {"defect": "Cu on Zn's site"}, "method": {"name": "DD-RSH-CAM supercell at one k-point, with the atoms held where r²SCAN left them after a search in PBEsol, and corrected for its size", "program": "VASP 6.6.1, with our DFT code for the band gap and the permittivities, and pydefect 0.10.1 for the correction", "known_error": "This sort of defect wasn't checked systematically, but donors' levels deeper than 0.1 eV were 0.4 eV from measured ones on average, and anion vacancies' 0.2 eV."}, "notes": ["Where Cu has a partly filled d or f shell, its levels are less sure, since its structures and spins are r²SCAN's, and a hybrid too can misplace such a shell.", "Each charge's spin was chosen in PBEsol, at a k-point that splits degenerate levels, so a higher one may be the true one. Only the nearest neighbours are listed, so longer bonds may be left out.", "The remaining notes are on the crystal's structure and ground state.", "r²SCAN puts Cu's and Ag's filled d levels too high, so such a compound's gap is typically 0.6 to 1.1 eV too narrow, and can close."], "values": {"host_band_gap_eV": 2.99, "stable_charges": [1, 0, -1], "transition_levels": [{"charges": "+1/0", "above_valence_band_eV": 0.51, "below_conduction_band_eV": 2.48}, {"charges": "0/-1", "above_valence_band_eV": 1.4, "below_conduction_band_eV": 1.59}]}, "structure": {"cell": {"a": 5.633, "c": 11.182}, "sites": [["Cu", "2a", 0, 0, 0], ["Zn", "4d", 0, 0.5, 0.25], ["Al", "2b", 0, 0, 0.5], ["Se", "8i", 0.2485, 0.2485, 0.3781]], "relaxed_in": "r²SCAN", "starting_structure": "a calculated one, made by putting other elements into a structure from the Materials Project or the Crystallography Open Database and relaxing it with the learned potential PET-OMat"}, "ground_state": {"method": "r²SCAN", "program": "our DFT code", "energy_above_hull_meV_per_atom": 0, "magnetic_order": "none"}, "notes_on_the_results": {"notes": ["Charges from +1 to −3 were calculated, in a supercell of 48 atoms whose images lie 10.5 Å apart. There, at one mean-value k-point, away from Γ, VASP relaxed 14 defect structures with PBEsol, and then, with r²SCAN, the best at each charge that the defect held. A relaxation stops, often at its first step in the second functional, once it is predicted to gain under 4 meV more in the first or 8 meV in the second, and that gain is counted. One that runs out of steps may have up to 50 meV left. The size correction (after Kumagai and Oba) uses a static permittivity of 9.3.", "VASP then ran DD-RSH-CAM on four of the defect's structures and on the perfect cell, with the atoms held. Those are the states that were stable in r²SCAN or might become so, and the hybrid hasn't tested any other charge. The valence-band top is the perfect cell's highest level, moved by r²SCAN's step from its k-point to the true top, and the gap of 3.0 eV is DD-RSH-CAM's by our DFT code. DD-RSH-CAM's share of exact exchange falls from 100% at short range to 15% at long range, which is the inverse of the crystal's electronic permittivity, and is half way between at 0.4 Å. In our tests DD-RSH-CAM gives Cu₂O its measured gap, but makes those of CuCl, CuBr and CuI 0.5 to 0.8 eV too wide.", "As the Fermi level rises through the gap, the defect's charge goes from +1 to 0, then −1. (+1/0) lies 0.51 eV above the valence-band top and 2.48 eV below the conduction-band bottom. (0/−1) lies 1.40 eV above the valence-band top and 1.59 eV below the conduction-band bottom.", "Counting from the valence-band top, the study from r²SCAN's energies, in HSE06's gap of 2.2 eV, has (0/−1) at 0.86 eV. That puts (0/−1) 1.38 eV below HSE06's conduction-band bottom.", "At a charge of −1, it has 4 Se at 2.42 Å, where Zn had 4 Se at 2.45 Å. At a charge of 0, with one unpaired electron and 92% of the atoms' spin on one Cu, it has 4 Se at 2.42 Å, where Zn had 4 Se at 2.45 Å. At a charge of +1, with two unpaired electrons and 93% of the atoms' spin on two Cu, it has 4 Se at 2.41 Å, where Zn had 4 Se at 2.45 Å."]}, "run_times": {"this_property": ["Our DFT code, r²SCAN DFPT permittivity and Born charges with their ground state (8 atoms, 147 k-points, further k-points of its own for the field's response): 32 s on 16 vCPUs (AMD EPYC).", "Our DFT code, RPA@r²SCAN dielectric matrix at one q-point with its ground state (8 atoms, 4 k-points, 740 empty bands, 150 eV screening cutoff): 15 s on 16 vCPUs (AMD EPYC).", "Our DFT code, DD-RSH-CAM single point (8 atoms, 75 k-points): 38 s on 16 vCPUs (AMD EPYC).", "Our DFT code, r²SCAN single point (8 atoms, 75 k-points): 11 s on 4 vCPUs (AMD EPYC).", "Our DFT code, HSE06 single point (8 atoms, 75 k-points): 30 s on 16 vCPUs (AMD EPYC).", "Our DFT code, r²SCAN single point with band energies (8 atoms, 5×5×5 k-mesh, bands at 4 k-points): 12 s on 4 vCPUs (AMD EPYC).", "Our DFT code, r²SCAN DFPT Γ-point phonons, permittivity and Born charges with their ground state (8 atoms, 147 k-points, further k-points of its own for the field's response): 46 s on 16 vCPUs (AMD EPYC).", "pydefect, finite-size charge corrections, 19 runs: 2 to 3 s each on 4 vCPUs (AMD EPYC), summing to 41 s.", "Its runs, timed or not, include those on the perfect crystal, and the semilocal search for the defect's structures."]}}